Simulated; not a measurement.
{"formula": "IrO2H5Cl6", "space_group": "C2/c", "property": "Bader charges", "method": {"name": "r²SCAN+rVV10, with Bader's analysis of the density", "program": "our DFT code", "known_error": "In our tests on over 100 crystals, our DFT code's and VASP's mean charges of an element differed by 0.01 e in the median, and by about 0.3 e at most, in perchlorates, where our DFT code's match a calculation with all the electrons."}, "notes": ["Sites are numbered by element in the order of the structure's list, and are given only where an element's atoms differ by 0.05 e or more.", "A Bader charge is not an oxidation state: in a salt it's usually smaller, and in an alloy it also counts how the atoms share the space.", "Our own script averages the atoms' charges, and gives any maximum of the density on a bond between two like atoms of a non-metal or metalloid to those atoms.", "The values leave out spin–orbit coupling.", "The remaining notes are on the crystal's structure and ground state.", "Without a U, the gap in r²SCAN+rVV10 of a compound with moments on an open d shell can be several times too narrow.", "The magnetic orders were compared without spin–orbit coupling, which is strong on Ir, and can change which is lowest.", "r²SCAN+rVV10 can choose the wrong magnetic order, or give one to a crystal that really has none."], "caution": "The crystal's structure or ground state is in some doubt; see the notes after the results.", "values": {"mean_charges_e": {"Ir": 1.39, "O": -1.23, "H": 0.65, "Cl": -0.36}, "charges_of_unlike_sites_e": {"H1": 0.69, "H2": 0.64, "H3": 0.64, "Cl1": -0.3, "Cl2": -0.4, "Cl3": -0.39}, "mean_basin_volumes_Å3": {"Ir": 13.5, "O": 16.9, "H": 1.8, "Cl": 27.2}}, "structure": {"cell": {"a": 11.419, "b": 6.691, "c": 13.119, "beta": 118.97}, "sites": [["Ir", "4c", 0.25, 0.25, 0], ["O", "8f", 0.014, 0.2083, 0.1655], ["H", "4e", 0, 0.2202, 0.25], ["H", "8f", 0.0672, 0.1945, 0.4097], ["H", "8f", 0.0771, 0.2995, 0.1591], ["Cl", "8f", 0.025, 0.2929, 0.8931], ["Cl", "8f", 0.2173, 0.0465, 0.5747], ["Cl", "8f", 0.2489, 0.0739, 0.8475]], "relaxed_in": "r²SCAN+rVV10", "starting_structure": "a guess, made by putting other elements into another crystal's structure, and relaxing or resizing it with learned potentials"}, "ground_state": {"method": "r²SCAN+rVV10", "program": "our DFT code", "energy_above_hull_meV_per_atom": 0, "magnetic_order": "antiferromagnetic"}, "notes_on_the_results": {"notes": ["The remaining notes are on the crystal's structure and ground state.", "The ground state's band edges weren't searched for again with spin–orbit coupling, so its gap with that may be too wide.", "By the formula's charges, its Ir has four 5d electrons, and in an octahedron spin–orbit coupling usually leaves such an ion with no moment (J = 0). So the real crystal may well have no moments on Ir, and no order of them. In our tests K₂OsBr₆ and Ba₂YIrO₆ kept their moments even with the coupling, though both are really non-magnetic (Warzanowski et al., doi:10.1103/PhysRevB.108.125120, 2023; and Hammerath et al., arXiv:1707.06027, 2017)."]}, "run_times": {"this_property": ["Our DFT code, r²SCAN+rVV10 single point with Bader charges (56 atoms, 120 k-points, spin-polarised): 3.7 min on 16 vCPUs (Intel Xeon)."]}}